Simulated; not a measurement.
{"formula": "SrCaNF", "space_group": "R3m", "property": "point defect", "of": {"defect": "Li on Sr's site"}, "method": {"name": "r²SCAN supercell at one k-point, searched from several starting structures in PBEsol, corrected for its size, and set against HSE06's band edges", "program": "VASP 6.6.1, with our DFT code for the band edges and the permittivity, and pydefect 0.10.1 for the correction", "known_error": "Twenty-four acceptors' levels were 0.26 eV from measured ones on average, and mostly too deep, and localised holes were up to 0.8 eV too deep; formation energies were 0.5 eV off for Schottky and Frenkel pairs, nearly all in halides, and a like calculation of neutral oxygen vacancies was 0.8 eV off."}, "notes": ["Charges from +1 to −1 were calculated, in a supercell of 48 atoms whose images lie 9.6 Å apart. There, at one mean-value k-point, away from Γ, VASP relaxed eight defect structures with PBEsol, and then, with r²SCAN, the best at each charge that the defect held. A relaxation stops, often at its first step in the second functional, once it is predicted to gain under 4 meV more in the first or 8 meV in the second, and that gain is counted. One that runs out of steps may have up to 50 meV left. The size correction (after Kumagai and Oba) uses a static permittivity of 12 to 22 by axis.", "The remaining notes are on the crystal's structure and ground state.", "The gap in r²SCAN is typically 20 to 30% too narrow, by our tests."], "caution": "Some of these results are doubtful; see the notes after them.", "values": {"host_band_gap_eV": 2.85, "stable_charges": [0, -1], "further_charges_may_be_stable": true, "transition_levels": [{"charges": "0/-1", "above_valence_band_eV": 0.79, "below_conduction_band_eV": 2.06, "kind": "hole localised at the defect"}], "formation_energy_with_fermi_level_at_valence_band_top_eV": {"0": 1.3, "-1": 2.1}, "formation_energy_with_fermi_level_in_mid_gap_eV": 0.67, "growth_for_these_energies": {"favours_the_defect": "most", "chemical_potentials_from_elements_at_0_K_eV": {"Li": -0.31, "Sr": -0.6}, "in_equilibrium_with": ["the phases into which the crystal would decompose, in its place", "N₂ gas at 1000 K and 1 bar", "solid Ca₂NF from the Materials Project", "solid Sr₂NF (structure by analogy)", "solid SrF₂ from the Materials Project", "solid LiCaN from the Materials Project"]}, "unpaired_electrons": {"0": 1, "-1": 0}, "capture_of_a_carrier": {"charge_before": 0, "captures": "electron", "zero_phonon_line_eV": 2.06, "relaxation_energy_eV": 0.6, "mean_phonon_energy_meV": 45, "huang_rhys_factor": 13.3, "classical_barrier_to_nonradiative_capture_eV": 0.88, "emission_peak_if_radiative_eV": 1.46, "emission_width_at_300_K_eV": 0.46}}, "structure": {"cell": {"a": 3.644, "c": 17.791}, "sites": [["Sr", "3a", 0, 0, 0], ["Ca", "3a", 0, 0, 0.4805], ["N", "3a", 0, 0, 0.7462], ["F", "3a", 0, 0, 0.2378]], "relaxed_in": "r²SCAN", "starting_structure": "a calculated one from the Open Quantum Materials Database"}, "ground_state": {"method": "r²SCAN", "program": "our DFT code", "energy_above_hull_meV_per_atom": 21, "magnetic_order": "none"}, "notes_on_the_results": {"notes": ["Aligned by the mean electrostatic potential, HSE06's valence-band top lies 0.52 eV below r²SCAN's, and its conduction-band bottom 0.12 eV above r²SCAN's, whose gap is 2.21 eV with the supercell's settings. Unless it is said below, a deep level stays put while those edges move, so its depth changes by that edge's shift.", "At the level (0/−1) the hole is localised on a single N (one with 3 Ca, 1 Li and 2 Sr neighbours). Its energy is taken from the orbital that it empties, in the distorted cell with that orbital filled, since r²SCAN would spread it out, and moves with the valence-band top from r²SCAN to HSE06. It isn't known whether the defect can turn positive, since no starting structure put a second hole into the first one's distortion.", "At a charge of −1, it has 3 N at 2.18 Å, where Sr had 3 N at 2.54 Å and 3 F at 2.70 Å (of which 3 F are now 3.51 Å away), and lies 0.8 Å off the site. At a charge of 0 the defect has the localised hole. 59% of its orbital is on one N. The N's bond to Li, of 2.18 Å, hardly changes, its 3 bonds to Ca, of 2.39 Å, lengthen by between 0.07 and 0.14 Å, and its 2 bonds to Sr, of 2.53 Å, lengthen by 0.06 Å.", "These energies put the crystal 21 meV per atom above its competing phases of other formulas, which is within the functional's error, so it is taken as level with them, which narrows the chemical potentials' range or fixes them.", "At a charge of 0 the defect can capture an electron from the conduction-band bottom, which frees 2.06 eV. The atoms then move, by 1.5 amu^½ Å in mass-weighted distance, and give 0.60 eV to phonons, so the emission peaks at 1.46 eV. Of that relaxation, 0.32 eV is the correction for the cell's size, mostly for the ions' polarisation beyond it. The motion and its forces are only those within the cell. By the forces that set off that motion, the phonons' mean energy is 45 meV, and so the Huang–Rhys factor is 13. That makes the band 0.39 eV wide at half its height in the cold, and 0.46 eV at 300 K. The two states' parabolas cross 0.88 eV up, which is the classical barrier to capture without light. Any error in HSE06's gap passes into these energies. Stiff modes rule the phonons' mean energy, so the Huang–Rhys factor is a lower bound. In our tests in GaN, this method's emission peaks were 0.15 to 0.9 eV too low.", "By this method a hole also traps itself in the perfect crystal, by 0.49 eV, so no more than the rest of its depth binds it to the defect.", "F₂ and N₂ are taken as no richer than at 1000 K and 1 bar, and all else is at 0 K. With the Fermi level less than 0.75 eV below the conduction-band bottom its energy is below zero, so it would form until it had pushed the Fermi level back.", "Only the nearest neighbours are listed, so longer bonds may be left out. HSE06 often makes so wide a gap too narrow, by a few tenths of an eV or, in the widest, by over 2 eV, so levels may lie further from one edge or both than is given, and one just inside the true gap may be missed. The edges' error also passes into the formation energies of charged states, and of those with a shallow or localised carrier."]}, "run_times": {"this_property": ["Our DFT code, r²SCAN single point (4 atoms, 196 k-points): 6 s on 4 vCPUs (Intel Xeon).", "Our DFT code, HSE06 single point with band energies (4 atoms, 196 k-points, bands at 2 k-points): 16 s on 16 vCPUs (AMD EPYC).", "Our DFT code, r²SCAN single point with band energies (4 atoms, 256 k-points, bands at 4 k-points): 6 s on 4 vCPUs (Intel Xeon).", "Our DFT code, r²SCAN DFPT Γ-point phonons, permittivity and Born charges with their ground state (4 atoms, 242 k-points, further k-points of its own for the field's response): 27 s on 4 vCPUs (Intel Xeon).", "pydefect, finite-size charge corrections, 12 runs: 1 to 3 s each on 4 vCPUs, summing to 19 s.", "Its runs, timed or not, include those on the perfect crystal, and any on an element, but not those behind its hull of competing phases."]}}